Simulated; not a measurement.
{"formula": "Ca3AsCl3", "space_group": "Pm-3m", "property": "lattice thermal conductivity", "of": {"temperature_K": 300}, "method": {"name": "the phonons' Boltzmann equation with three-phonon, four-phonon and isotope scattering, and wave-like tunnelling between branches, on forces from r²SCAN+rVV10", "program": "The DFT code, phono3py 4.13 and FourPhonon 1.3, with our own scripts for the force constants", "known_error": "In our test of r²SCAN near 300 K on 44 crystals that are bonded in three dimensions, it lay typically 13% above single crystals' measured values and 50% above polycrystals', and one in ten was off by a factor of 2."}, "notes": ["The crystal is taken as perfectly ordered, and any mixing of its elements on one kind of site, as in a solid solution, would usually lower the conductivity, and greatly if their masses differ widely.", "The conductivity is a mean over directions, for the perfect lattice as it is at 0 K, whether or not that survives to this temperature.", "The force constants were fitted to the forces in 70 randomly displaced supercells, with Born charges found by perturbation theory with r²SCAN.", "The strongest bonds set the cubic forces' share, which says little of a loosely held atom.", "The carriers' medians are weighted by the heat that each mode carries, and that of the free path needn't be the product of the other two. These medians follow whichever modes still carry the heat, so more scattering can raise them.", "Branches are counted from the lowest at each wavevector.", "The phonons' mesh has 1,331 wavevectors, and a listed mode's share of the heat is that of all its equivalent wavevectors together. The modes nearest Γ also stand for the longer waves that the mesh misses, so their shares, and those of the lowest frequencies, depend on the mesh. The four-phonon rates are sampled at random, so the lifetime and share of a mode that is scattered mostly that way can be far off.", "Tunnelling between branches is in the conductivity, and is left out of the shares of the heat and of the medians.", "Wavevectors q are in the reciprocal axes of the conventional cell.", "The remaining notes are on the crystal's structure and ground state.", "The gap in r²SCAN+rVV10 is typically 20 to 30% too narrow, by our tests."], "values": {"conductivity_W_per_m_K": 4.3, "isotopically_pure_conductivity_W_per_m_K": 4.4, "conductivity_in_100_nm_grains_W_per_m_K": 2.8, "frequency_below_which_heat_is_carried_in_100_nm_grains_cm-1": {"50%": 99, "90%": 171}, "percent_of_heat_by_the_lowest_three_branches_in_100_nm_grains": 37, "lattice_thermal_diffusivity_mm2_per_s": 3.0, "isochoric_heat_capacity_MJ_per_m3_K": 1.47, "heat_carriers": {"median_free_path_nm": 17, "median_speed_km_per_s": 2.7, "median_lifetime_ps": 6.7, "percent_of_heat_capacity_that_carries_half_the_heat": 1.5}, "frequency_below_which_heat_is_carried_cm-1": {"50%": 53, "90%": 153}, "percent_of_heat_by_frequency_cm-1": {"0 to 20": 17, "20 to 40": 21, "40 to 60": 15, "60 to 80": 5, "80 to 100": 9, "100 to 120": 8, "120 to 140": 10, "140 to 160": 7, "160 to 180": 3, "180 to 200": 1, "over 200": 4}, "percent_of_heat_by_branch": {"1": 33, "2": 17, "3": 8, "4": 4, "5": 4, "6": 1, "7 to 21": 33}, "modes_that_carry_the_most_heat": [{"branch": 2, "at": "q = (1/11, 0, 0)", "equivalent_wavevectors": 6, "frequency_cm-1": 15, "speed_km_per_s": 2.7, "lifetime_ps": 260, "percent_of_heat": 8.6}, {"branch": 1, "at": "q = (1/11, 0, 0)", "equivalent_wavevectors": 6, "frequency_cm-1": 15, "speed_km_per_s": 2.7, "lifetime_ps": 260, "percent_of_heat": 8.6}, {"branch": 1, "at": "q = (1/11, 1/11, 0)", "equivalent_wavevectors": 12, "frequency_cm-1": 21, "speed_km_per_s": 2.7, "lifetime_ps": 140, "percent_of_heat": 8.2}, {"branch": 1, "at": "q = (2/11, 1/11, 0)", "equivalent_wavevectors": 24, "frequency_cm-1": 32, "speed_km_per_s": 2.5, "lifetime_ps": 69, "percent_of_heat": 5.3}, {"branch": 3, "at": "q = (1/11, 1/11, 0)", "equivalent_wavevectors": 12, "frequency_cm-1": 39, "speed_km_per_s": 4.8, "lifetime_ps": 14, "percent_of_heat": 2.4}, {"branch": 1, "at": "q = (3/11, 1/11, 0)", "equivalent_wavevectors": 24, "frequency_cm-1": 43, "speed_km_per_s": 2.2, "lifetime_ps": 30, "percent_of_heat": 1.6}, {"branch": 1, "at": "q = (2/11, 0, 0)", "equivalent_wavevectors": 6, "frequency_cm-1": 28, "speed_km_per_s": 2.4, "lifetime_ps": 80, "percent_of_heat": 1.5}, {"branch": 2, "at": "q = (2/11, 0, 0)", "equivalent_wavevectors": 6, "frequency_cm-1": 28, "speed_km_per_s": 2.4, "lifetime_ps": 80, "percent_of_heat": 1.5}], "heat_capacity_weighted_anharmonic_linewidth_percent_of_frequency": 2.5, "that_linewidth_without_four_phonon_scattering_percent": 1.3, "cubic_forces_at_classical_thermal_displacements_percent_of_harmonic": 18, "four_phonon_percent_of_heat_carrying_phonons_scattering": 23, "tunnelling_percent_of_conductivity": 5}, "structure": {"cell": {"a": 5.716}, "sites": [["Ca", "3c", 0, 0.5, 0.5], ["As", "1b", 0.5, 0.5, 0.5], ["Cl", "3d", 0.5, 0, 0]], "relaxed_in": "r²SCAN+rVV10", "starting_structure": "a calculated one from the Materials Project"}, "ground_state": {"method": "r²SCAN+rVV10", "program": "dft", "energy_above_hull_meV_per_atom": 0, "magnetic_order": "none"}, "notes_on_the_results": {"notes": ["The conductivity would be 36% higher without four-phonon scattering, and 1% lower in the relaxation-time approximation.", "Our own correction for the longest sound waves, which phono3py's mesh samples poorly, gives 12% of the conductivity.", "The grains' walls are taken to scatter every phonon. The conductivity in grains includes 0.23 W/(m K) of tunnelling, which was calculated again with the walls' scattering added to the modes' widths.", "Tunnelling isn't calculated again for the mean values without four-phonon scattering and with one isotope of each element, but is held at 0.23 W/(m K).", "By the fitted force constants, the lowest optical mode at Γ is 72 cm⁻¹, with 84% of its kinetic energy on Cl and 11% on As; and the lowest mode of the waves that double the cell, at M, is 55 cm⁻¹, with 99% of its kinetic energy on Cl. A mode can be low because its atoms are heavy, so these shares needn't show which atom is held most loosely.", "A separate calculation of its harmonic spectrum, by frozen waves, found no imaginary mode at its own wavevectors."]}, "run_times": {"this_property": ["Drawing of randomly displaced supercells: 1 s on 4 vCPUs (AMD EPYC).", "r²SCAN+rVV10 single point, 44 runs: from 10 s (21 atoms, 6 k-points) to 21 s (35 atoms, 4 k-points) on 4 vCPUs (AMD EPYC), summing to 12 min.", "r²SCAN+rVV10 single point, 30 runs: from 5 s (35 atoms, 6 k-points) to 16 s (35 atoms, 12 k-points) on 16 vCPUs (AMD EPYC), summing to 4.5 min.", "r²SCAN DFPT permittivity and Born charges with their ground state (7 atoms, 5×5×5 k-mesh, further k-points of its own for the field's response): 20 s on 4 vCPUs (AMD EPYC).", "phono3py and FourPhonon, phonon Boltzmann transport with three-phonon scattering and randomly sampled four-phonon processes, after a fit of force constants to given forces (7 atoms, 1,331 three-phonon q-points): 62 s on 16 vCPUs (AMD EPYC).", "Together these used 2.3 vCPU-hours."]}}